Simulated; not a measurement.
{"what": "The passage of one Hf atom through monolayer h-BN with a four-atom hole (one B and its three neighbours).", "series": ["Metals through monolayer h-BN with a four-atom hole (one B and its three neighbours) (the metal changes)", "Hf through openings in monolayer h-BN (the opening changes)"], "method": "Plane-wave PAW DFT in our DFT code, with a smooth cutoff about 510 eV, Gaussian smearing of 0.01 eV, a dipole correction and a search for lower electronic states at each minimum and top. Structures, and every value that names no other method, are from r²SCAN+rVV10 on Γ alone, at its own lattice constant. The values of HSE06+rVV10, rev-vdW-DF2, RPBE are single points at those structures, and not their own minima or saddles. HSE06's rVV10 has our DFT code's own fitted damping. RPBE has no dispersion. The periodic cell is neutral, with one guest, and the sheet free-standing, with no substrate, metal film or field. Energies are static, with no zero-point or thermal terms, and with collinear spin and no spin–orbit coupling.", "search": "The learned potential PET-MAD-S 1.6 proposed the structures: it dropped the atom on up to ten spots of each face (or of one, where they're alike) and put it at 16 random places in the sheet, all within 3.1 Å of the defect's middle. The minima and tops given here were then relaxed in r²SCAN+rVV10, with every atom free and the cell fixed, the tops by a climbing elastic band. The atom was also dropped into the widest channel in r²SCAN+rVV10 itself. The path is the lowest over all those hops, which may be joined through copies by symmetry. Hops that looked far lower than the highest weren't climbed. No path was tried on which the atom stays behind in place of one of the sheet's, so a lower route may exist.", "lab_check": "The barriers are unchecked, as we found no measured one for a metal's passage through a known opening. Against related measurements, mostly on supported sheets or bulk crystals, r²SCAN+rVV10 missed two of our marks. Taking a top under the free atom's energy plus 0.3 eV as passable, it gave 4 of 5 reported outcomes (3 of them inferred with DFT's help), but not the only one that was blocked, Au at bilayer silica. For K on graphene it gave a binding 46% (0.46 eV) stronger, and a height just over 7% lower, than those on graphite, against marks of 25% and 7%. It met our marks on 6 bond lengths in graphene's holes (1.2% off on average; 4 are EXAFS fits of N-doped carbon powders) and on adatoms' sites and magnetism (5 of 6 right, but not Co's site).", "known_errors": "The search can miss a lower path or minimum. A second one, with other random starts and twice the effort, moved 5 of 58 random cases' barriers by over 0.1 eV: one down by 0.4 eV (53%), and four up by 8 to 14%. Another learned potential led DFT to a barrier over 0.1 eV lower in 2 of 27 (by 4 to 5%), and to such a deeper minimum in 1 of 28 (by 7% of its binding). Cells about twice as large moved 10 barriers by 0.05 eV on average (1.5% of their mean, but 45% of the smallest), and their binding energies by up to 7%, though the cases that depend most on the k-mesh weren't among them. In 4 cases VASP, on the same structures, differed by up to 0.02 eV in the barrier (at most 8%) and up to 0.13 eV in the binding energy (29% of that one).", "definitions": "A minimum counts if the guest has pulled none of the sheet's atoms from its place and lies within 3.9 Å of the defect's axis, or else only where no other was found. A landing is the lowest such one that an atom dropped from that side relaxed into, which can lie within the sheet, or at which the proposed paths stopped at over 0.5 Å from the middle on that side, if the way from there has the same top. A barrier is the path's top over that landing, so it leaves out the energy to get away again afterwards. The binding energy is the free atom's and the empty sheet's, less that of the deepest minimum that counts, which needn't lie on the path. A height is over the sheet's middle plane, as that lies about the atom. The solid metal is hcp Hf.", "empty_sheet": {"cell": "B35N33", "unstrained_lattice_constant_A": 2.499, "faces_are_alike": true, "widest_straight_channel_radius_to_the_nuclei_A": 2.35, "buckling_A": 0.0, "cell_moment_muB": {"r²SCAN+rVV10": 0.0, "HSE06+rVV10": 0.0, "rev-vdW-DF2": 0.0, "RPBE": 0.0}, "highest_filled_and_lowest_empty_level_from_the_upper_vacuum_eV": {"r²SCAN+rVV10": [-6.24, -2.05], "HSE06+rVV10": [-6.78, -1.82]}, "about": "This is the lowest form that was found from starts near the plain cut. One whose atoms have hopped to other sites could be lower.", "largest_move_as_the_opening_relaxed_A": 0.27}, "free_atom_moment_muB": {"r²SCAN+rVV10": 2.0, "HSE06+rVV10": 2.0, "rev-vdW-DF2": 2.0, "RPBE": 2.0}, "outcome": "From above the atom relaxes as far as it does from below, so no barrier was found on the way in. What holds it back is the depth of its minimum. In r²SCAN+rVV10 the opening holds the atom 2.9 eV more tightly than the perfect sheet does, so getting away costs more than passing.", "energies": {"barrier_from_above_eV": {"r²SCAN+rVV10": 0.0}, "binding_energy_eV": {"r²SCAN+rVV10": 3.77, "HSE06+rVV10": 3.53, "rev-vdW-DF2": 3.57, "RPBE": 2.9}, "deepest_minimum_over_the_solid_metal_eV": {"r²SCAN+rVV10": 2.92}, "deepest_minimum_over_an_adatom_on_the_perfect_sheet_eV": {"r²SCAN+rVV10": -2.9, "HSE06+rVV10": -2.75, "rev-vdW-DF2": -2.8, "RPBE": -2.78}}, "agreement": {"binding_energy": "The 4 functionals span 0.87 eV (23% of r²SCAN+rVV10's value), and agree on the sign."}, "landing_from_above": {"height_A": -0.0, "nearest_neighbours_A": {"B": [2.38, 2.38, 2.38, 2.38, 2.38, 2.38], "N": [2.6, 2.6, 2.6]}, "guest_hirshfeld_moment_muB": 0.0, "guest_bader_charge_e": 1.51, "largest_move_of_a_sheet_atom_A": 0.04, "cell_moment_muB": {"r²SCAN+rVV10": 0.0, "HSE06+rVV10": 0.0, "rev-vdW-DF2": 0.0, "RPBE": 0.0}, "highest_filled_and_lowest_empty_level_from_the_upper_vacuum_eV": {"r²SCAN+rVV10": [-3.81, -2.71], "HSE06+rVV10": [-4.06, -2.49]}}, "structures": {"about": "Cartesian positions in Å, from r²SCAN+rVV10, of the guest and of 24 of the sheet's atoms about its way.", "cell": [[14.996, 0.0, 0.0], [-7.498, 12.987, 0.0], [0.0, 0.0, 14.0]], "empty": ["B -1.00 2.13 0.00", "B -2.47 4.30 0.00", "N -1.22 3.57 0.00", "B 1.34 -1.93 0.00", "N 2.48 -2.84 0.00", "B 2.34 -0.19 0.00", "N 3.70 -0.73 0.00", "B 1.00 2.13 0.00", "N 2.26 1.31 0.00", "B 0.00 4.34 0.00", "N 1.22 3.57 0.00", "B 3.76 -2.17 0.00", "B 3.61 2.09 0.00", "B 2.47 4.30 0.00", "B -4.96 -0.01 0.00", "N -3.70 -0.73 0.00", "B -3.76 -2.17 0.00", "N -2.48 -2.84 0.00", "B -2.34 -0.19 0.00", "B -3.61 2.09 0.00", "N -2.26 1.31 0.00", "B 0.00 -4.17 0.00", "B -1.34 -1.93 0.00", "N 0.00 -2.61 0.00"], "landing_from_above": ["Hf 0.00 0.00 0.00", "B -1.00 2.16 0.00", "B -2.47 4.31 0.00", "N -1.21 3.60 0.01", "B 1.38 -1.95 0.00", "N 2.51 -2.85 0.00", "B 2.37 -0.22 0.00", "N 3.72 -0.75 0.00", "B 1.00 2.16 0.00", "N 2.25 1.30 0.00", "B 0.00 4.37 0.01", "N 1.21 3.60 0.01", "B 3.78 -2.18 0.00", "B 3.61 2.09 0.00", "B 2.47 4.31 0.00", "B -4.96 -0.02 0.00", "N -3.72 -0.75 0.00", "B -3.78 -2.18 -0.01", "N -2.51 -2.85 0.00", "B -2.37 -0.22 0.00", "B -3.61 2.09 0.00", "N -2.25 1.30 0.00", "B 0.00 -4.17 0.00", "B -1.38 -1.95 0.00", "N 0.00 -2.60 0.00"]}, "run_times": ["relaxation with r²SCAN+rVV10 in our DFT code (2 atoms): 4 s on 8 vCPUs (AMD EPYC).", "starting structures, relaxed by the learned potential PET-MAD-S 1.6 (68 atoms): 52 s on 4 vCPUs (AMD EPYC).", "r²SCAN+rVV10 relaxations in our DFT code, with searches for lower electronic states, 22 runs (68 to 69 atoms): 28 to 1,461 s each on 16 vCPUs (AMD EPYC, Intel Xeon).", "a search for resting places and paths, by the learned potential PET-MAD-S 1.6 (69 atoms): 171 s on 8 vCPUs (AMD EPYC).", "single points in our DFT code, with searches for lower electronic states, by r²SCAN+rVV10, rev-vdW-DF2, RPBE, 3 runs (1 to 69 atoms): 40 to 884 s each on 16 vCPUs (AMD EPYC, Intel Xeon).", "HSE06+rVV10 single point in our DFT code, started from r²SCAN+rVV10's, with searches for lower electronic states (69 atoms): 991 s on 16 vCPUs (Intel Xeon).", "HSE06+rVV10 single point in our DFT code, started from r²SCAN+rVV10's, with searches for lower electronic states, 2 runs (1 to 68 atoms): 15 to 24 s each on one H200.", "r²SCAN+rVV10 relaxation of the solid metal in our DFT code (2 atoms): 15 s on 8 vCPUs (AMD EPYC)."]}